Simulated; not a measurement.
{"formula": "CrAl4", "space_group": "I4/m", "property": "plasma frequency and Fermi velocity", "method": {"name": "r²SCAN", "program": "The DFT code and BoltzTraP2 26.3.1", "known_error": "In our tests on 28 metals, its plasma frequencies missed the measured ones by 13% in the median and were mostly too high, most of all in the magnets Fe and FeSn, at 1.7 and 2.6 times the measured."}, "notes": ["BoltzTraP2 interpolated the bands from 518 irreducible k-points. The sums over the Fermi surface are at 300 K, without spin–orbit coupling. The plasma frequency is Drude's, unscreened. All electrons are taken to have one mean free path λ, which isn't calculated. Correlations that make electrons heavier are left out.", "These are the figures of the magnetic order that is given, and can change much with that order.", "The remaining notes are on the crystal's structure and ground state.", "r²SCAN puts the magnetic metals Cr, Fe and Co too low in energy beside many of their compounds, so one that has been made can seem unstable, most of all where that element is among its competing phases.", "r²SCAN can give a metal moments that are too large, or that the real one lacks, and can choose the wrong order."], "structure": {"cell": {"a": 6.296, "c": 3.793}, "sites": [["Cr", "2a", 0, 0, 0], ["Al", "8h", 0.2035, 0.3952, 0]], "relaxed_in": "r²SCAN", "starting_structure": "a calculated one from the Alexandria database"}, "values": {"plasma_frequency_eV": 3.95, "rms_fermi_velocity_1e5_m_per_s": 4.56, "resistivity_times_mean_free_path_1e-16_ohm_m2": 15.7, "lowest_plasma_frequency_eV": 3.81, "highest_plasma_frequency_eV": 4.21, "resistivity_times_mean_free_path_along_best_axis_1e-16_ohm_m2": 14.3, "resistivity_times_mean_free_path_along_worst_axis_1e-16_ohm_m2": 16.5}, "ground_state": {"method": "r²SCAN", "program": "dft", "energy_above_hull_meV_per_atom": 58, "magnetic_order": "antiferromagnetic"}, "notes_on_the_results": {"notes": ["The plasma frequency is 3.81 eV in the ab plane and 4.21 along c, with a root mean square of 3.95. On their own k-mesh, these sums have 0.43 states per eV and atom at the Fermi level.", "The resistivity times λ is 16.5 × 10⁻¹⁶ Ω m² in the ab plane and 14.3 along c, with a harmonic mean of 15.7."]}, "run_times": {"this_property": ["r²SCAN single point with band energies, 5 runs (10 atoms, 576 k-points, spin-polarised): from 8 s (bands at 80 k-points) to 16 s (bands at 320 k-points) on 16 vCPUs (AMD EPYC), summing to 61 s.", "BoltzTraP2, band interpolation and Boltzmann transport, 3 runs (10 atoms, 12 bands): from 6 s (80 irreducible k-points) to 8 s (204 irreducible k-points) on 4 vCPUs (AMD EPYC), summing to 21 s.", "Together these used 18 vCPU-minutes."]}}